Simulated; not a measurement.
{"formula": "VNCl4", "space_group": "P-1", "property": "refractive index and optical absorption", "method": {"name": "r²SCAN+U+rVV10 by independent particles, moved to HSE06's gap, without excitons, local fields, phonons or spin–orbit coupling", "program": "dft", "known_error": "In our tests on 54 crystals with direct gaps over 1.2 eV, it missed the refractive index measured below the gap by 3% on average, while Abbe numbers were about a quarter too high, and absorption near the edge was often only half the measured."}, "notes": ["Local fields would lower the index and the absorption most for light polarised perpendicular to its chains.", "The onsets share the error of HSE06's gap. We have no test on such crystals, and in our tests on other compounds of early transition metals HSE06 was usually wider than the measured gap, mostly an edge of absorption, by 0.4 to 1.0 eV.", "Coordinates of k are in the reciprocal axes of the conventional cell.", "The remaining notes are on the crystal's structure and ground state.", "In our tests on five chlorides and bromides, the gap in r²SCAN with a U was up to 1.5 eV too narrow."], "structure": {"cell": {"a": 5.886, "b": 7.061, "c": 7.564, "alpha": 108.3, "beta": 95.29, "gamma": 112.06}, "sites": [["V", "2i", 0.2348, -0.0012, 0.3457], ["N", "2i", 0.4085, 0.148, 0.2408], ["Cl", "2i", 0.0181, 0.2058, 0.4471], ["Cl", "2i", 0.0571, 0.2681, 0.909], ["Cl", "2i", 0.4008, 0.6924, 0.8404], ["Cl", "2i", 0.4529, 0.7742, 0.3443]], "relaxed_in": "r²SCAN+U+rVV10 (U = 1 eV on V)", "starting_structure": "a calculated one from the Materials Project"}, "values": {"refractive_index_at_long_wavelengths": 2.16, "electronic_permittivity": 4.65, "refractive_index_at_589_nm": 2.3, "refractive_index_at_589_nm_by_polarisation": {"at 33° from a": 2.07, "at 47° from c": 2.17, "at 52° from c": 2.63}, "birefringence_at_long_wavelengths": 0.476, "birefringence_at_589_nm": 0.566, "abbe_number": null, "onset_of_direct_absorption_at_1_per_μm_eV": 2.78, "onset_above_band_gap_eV": 0.16, "onset_of_direct_absorption_at_10_per_μm_eV": 3.49, "direct_absorption_at_589_nm_per_μm": 0, "efficiency_of_an_ideal_solar_cell_0.5_μm_thick_by_direct_absorption_percent": 7.0}, "ground_state": {"method": "r²SCAN+U+rVV10", "program": "dft", "energy_above_hull_meV_per_atom": 329, "magnetic_order": "none"}, "notes_on_the_results": {"notes": ["Every transition is moved up by 1.01 eV, which makes the least direct gap 2.72 eV, as in HSE06. The band gap in HSE06 is 2.62 eV, and without phonons nothing is absorbed between the two.", "The transition across r²SCAN+U+rVV10's least direct gap, at a point near k = (0.13, 0.41, −0.33), is forbidden or nearly so: its Kane energy 2|p|²/m is under 0.01 eV. The first transition at that point whose mean Kane energy is 1 eV or more lies 1.36 eV higher.", "Some polarisation reaches 1 per μm at 2.76 eV, and at 2.89 eV all of them do, a spread of 0.13 eV. The first polarisation lies at 29° from b and the last at 48° from b, 76° apart.", "Up to 10 eV, the mean ε₂, smoothed by 0.1 eV, has peaks of 9.5 at 4.6 eV, 4.5 at 5.9 eV and 3.2 at 7.5 eV.", "The mean index rises by 0.1464 from 656 to 486 nm, for an Abbe number of 8.9, which doesn't count, since the crystal absorbs at or near those wavelengths.", "Sunlight (AM1.5G) offers 4.8 mA/cm² above the band gap of 2.62 eV, of which a film 500 nm thick on a mirror, with no reflection at its front, absorbs 3.3 by direct transitions. With only the radiative loss of a perfect absorber with that gap, a film's efficiency would be 7.0%."]}, "run_times": {"this_property": ["HSE06 single point with band energies (12 atoms, 48 k-points, bands at 7 k-points): 19 s on 16 vCPUs (AMD EPYC).", "r²SCAN+U+rVV10 single point with independent-particle optics (12 atoms, 160 k-points, 107 bands, k·p interpolation between the k-points): 28 s on 16 vCPUs (AMD EPYC).", "r²SCAN+U+rVV10 single point with independent-particle optics (12 atoms, 160 k-points, 1 k-point for the optics, 31 empty bands): 27 s on 16 vCPUs (AMD EPYC).", "Together these used 20 vCPU-minutes."]}}